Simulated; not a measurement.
{"formula": "ZnTiN2", "space_group": "I-42d", "property": "effective masses", "method": {"name": "r²SCAN without spin–orbit coupling or phonons, as the bare bands' conductivity masses, averaged over each edge's carriers at 300 K", "program": "The DFT code and BoltzTraP2 26.3.1", "known_error": "In our tests against HSE06 with spin–orbit coupling, r²SCAN's mean masses were 8% off for the electrons of 12 semiconductors and 13% off for the holes of nine, which were mostly too light."}, "notes": ["A carrier's mass is the harmonic mean over directions.", "The distance to the next band is the least at one k-point, among the states within 0.1 eV of the edge.", "Coordinates of k are in the reciprocal axes of the conventional cell.", "The remaining notes are on the crystal's structure and ground state.", "The gap in r²SCAN is typically 20 to 30% too narrow, by our tests."], "structure": {"cell": {"a": 4.576, "c": 9.133}, "sites": [["Zn", "4a", 0, 0, 0], ["Ti", "4b", 0, 0, 0.5], ["N", "8d", 0.2726, 0.25, 0.125]], "relaxed_in": "r²SCAN", "starting_structure": "a calculated one from the Alexandria database"}, "values": {"electron_mass_mₑ": 0.75, "electron_masses_by_direction_mₑ": {"in the ab plane": 0.71, "along c": 0.86}, "electron_density_of_states_mass_mₑ": 0.74, "effective_density_of_conduction_states_at_300_K_per_cm3": 1.6e+19, "conduction_bottom_at": "Γ", "distance_to_the_next_conduction_band_eV": 1.29, "hole_mass_mₑ": 1.1, "hole_masses_by_direction_mₑ": {"in the ab plane": 1.0, "along c": 1.4}, "hole_density_of_states_mass_mₑ": 2.7, "effective_density_of_valence_states_at_300_K_per_cm3": 1.1e+20, "valence_top_at": "near k = (0.35, 0.35, 0)", "distance_to_the_next_valence_band_eV": 0.44}, "ground_state": {"method": "r²SCAN", "program": "dft", "energy_above_hull_meV_per_atom": 11, "magnetic_order": "none"}, "notes_on_the_results": {"notes": ["The remaining notes are on the crystal's structure and ground state.", "The crystal lies 11 meV per atom above another structure of this formula, one from the Materials Project in space group Pna2_1."]}, "run_times": {"this_property": ["r²SCAN single point with band energies, 3 runs (8 atoms, 5×5×5 k-mesh): from 6 s (bands at 66 k-points) to 15 s (bands at 289 k-points) on 4 vCPUs (AMD EPYC), summing to 35 s.", "r²SCAN single point with band energies, 2 runs (8 atoms, 5×5×5 k-mesh, bands at 320 k-points): 5 to 6 s each on 16 vCPUs (AMD EPYC).", "BoltzTraP2, band interpolation and Boltzmann transport (8 atoms, 3 bands, 564 irreducible k-points): 6 s on 4 vCPUs (AMD EPYC).", "Together these used 5.7 vCPU-minutes."]}}